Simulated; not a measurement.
{"formula": "Y4MgIn2", "space_group": "R-3m", "property": "electric field gradients and quadrupole couplings", "method": {"name": "r²SCAN", "program": "dft", "known_error": "In our tests on 74 crystals, none a known magnet or with a U, 83 quadrupole couplings lay typically 10% from the measured ones, but small ones can be far off, and in four salts with nearly degenerate d orbitals Fe's Mössbauer splittings were mostly 1.6 to 3 times too large."}, "notes": ["The gradients are for atoms at rest. Vzz is the tensor's principal value of largest size. A coupling is the size of eQVzz/h, for the isotope's tabulated quadrupole moment Q (Stone, IAEA, INDC(NDS)-0833, 2021). A site's number counts its element's sites in the structure's order.", "Spin–orbit coupling is left out, which can move the gradients at and beside In. In our tests it moved some heavy elements' by next to nothing, and Bi's in Bi₂Se₃ by over half.", "The gradients are those of the magnetic state, whose order, uneven filling of the orbitals or slight distortion can give a site a gradient or an asymmetry that the structure's symmetry forbids. Where it makes a site's atoms differ, the largest is given. An NQR line leaves out the hyperfine field of that order, which would split it."], "caution": "Some of these results are doubtful; see the notes after them.", "structure": {"cell": {"a": 5.258, "c": 25.355}, "sites": [["Y", "6c", 0, 0, 0.1304], ["Y", "6c", 0, 0, 0.3835], ["Mg", "3a", 0, 0, 0], ["In", "6c", 0, 0, 0.2546]], "relaxed_in": "r²SCAN", "starting_structure": "a calculated one from the Alexandria database"}, "values": {"sites": {"Y1": {"Vzz_1e21_V_per_m2": -2.35, "asymmetry": 0.0}, "Y2": {"Vzz_1e21_V_per_m2": 1.18, "asymmetry": 0.0}, "Mg": {"Vzz_1e21_V_per_m2": -0.19, "asymmetry": 0.0, "isotope": "25Mg", "quadrupole_coupling_size_MHz": 0.919, "highest_NQR_line_MHz": 0.276}, "In": {"Vzz_1e21_V_per_m2": -0.14, "asymmetry": 0.0, "Vzz_axis": "along c (towards a neighbouring Y)", "isotope": "115In", "quadrupole_coupling_size_MHz": 2.67, "highest_NQR_line_MHz": 0.445}}}, "ground_state": {"method": "r²SCAN", "program": "dft", "energy_above_hull_meV_per_atom": 93, "magnetic_order": "antiferromagnetic", "kind_of_order_is_decided_in_this_method": false}, "notes_on_the_results": {"notes": ["At In, a coarser mesh of k-points changes the gradient by 6%.", "By Löwdin's projections, In's p orbital along the axis of Vzz holds 1.01 electrons, and the two across it 1.01 each on average. These counts move charge from anions to cations, so they compare only between sites with like neighbours, and to about 0.03 electron. In our tests an imbalance of under 0.2 electron followed the gradient poorly.", "At Y1, Y2 and Mg, a coarser mesh of k-points may change the gradient by up to a quarter, or by 0.04 × 10²¹ V/m² where it is small.", "The remaining notes are on the crystal's structure and ground state.", "The magnetic order is undecided, since the lowest states are too close to rank with confidence. DFT often gives a metal weak moments that the real one lacks, so this one's may not be real."]}, "run_times": {"this_property": ["r²SCAN single point with electric field gradients, 2 runs (14 atoms, spin-polarised): 21 s (256 k-points) and 30 s (432 k-points) on 16 vCPUs (AMD EPYC).", "r²SCAN single point (14 atoms, 256 k-points, spin-polarised): 25 s on 16 vCPUs (AMD EPYC).", "Together these used 20 vCPU-minutes."]}}